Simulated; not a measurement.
{"formula": "Rh3Bi2S2", "space_group": "I2_13", "property": "relaxed structure and formation energy", "method": {"name": "r²SCAN", "program": "dft", "known_error": "On compounds other than oxides and halides in our tests, it missed measured formation enthalpies by 0.06 eV per atom and volumes by 1.6% on average. Its competing phases and elements may have used any of our builds. Put on one zero, their energies agreed within 0.13 meV per atom in nine of ten, but about one magnetic run in fifty ended in another state."}, "notes": ["A learned potential took the relaxation's first steps, and DFT finished it. No distortion of lower symmetry was looked for, except any that an order of spins or orbitals brings, so the crystal may be unstable against one.", "The values with spin–orbit coupling rest on a further run, with no atom moved. All the others leave it out. In our tests on four compounds of Pb, formation energies lay 0.12 eV per atom below measured enthalpies on average without the coupling, and 0.03 below with it.", "The hull is built from a list of measured and predicted phases of these elements, in the same method. Most of those were relaxed by a learned potential and then loosely by DFT, which in a few left the potential's cell as it was.", "In our tests the cohesive energies of 22 transition metals missed by 0.4 eV per atom on average, and a compound carries its elements' errors in proportion.", "Without spin–orbit coupling, which lowers free atoms of Tl, Pb, Bi and Po, the cohesive energy is too high.", "The states at the Fermi level are averaged over about 0.1 eV.", "The formation energy is relative to fcc Rh, rhombohedral Bi and orthorhombic S₈."], "values": {"formation_energy_eV_per_atom": -0.41, "energy_above_hull_meV_per_atom": 24, "cohesive_energy_eV_per_atom": 4.24, "band_gap_eV": 0.0, "states_at_fermi_level_per_eV_per_atom": 0.57, "unenhanced_sommerfeld_coefficient_mJ_per_K2_per_mol_of_atoms": 1.34, "density_g_per_cm3": 9.33, "volume_Å3_per_atom": 20.11, "magnetic_order": "none", "formation_energy_with_spin_orbit_eV_per_atom": -0.358, "band_gap_with_spin_orbit_eV": 0.0, "states_at_fermi_level_with_spin_orbit_per_eV_per_atom": 0.72, "dimensions_of_bonding": 3, "is_polar": false, "nearest_neighbours_Å": {"Rh–S": 2.3, "Rh–Bi": 2.83}, "neighbours": {"Rh": "2 S at 2.30 Å (166° apart), 4 Bi (2 at 2.83 and 2 at 2.97 Å) and 4 Rh at 2.87 Å", "Bi": "6 Rh (3 at 2.83 and 3 at 2.97 Å) and 1 S at 3.26 Å [3 more S at 3.49 Å]", "S": "3 Rh at 2.30 Å and 1 Bi at 3.26 Å"}, "lowest_mixture_of_other_formulas": [{"formula": "BiRhS", "space_group": "P2_13", "share_of_atoms": 0.479, "formation_energy_eV_per_atom": -0.496, "structure_is_from": "the Materials Project"}, {"formula": "Rh17S15", "space_group": "Pm-3m", "share_of_atoms": 0.269, "formation_energy_eV_per_atom": -0.553, "structure_is_from": "the Materials Project"}, {"formula": "RhBi", "space_group": "P6_3/mmc", "share_of_atoms": 0.252, "formation_energy_eV_per_atom": -0.192, "structure_is_from": "the Materials Project"}], "energy_above_that_mixture_meV_per_atom": 24}, "structure": {"cell": {"a": 8.258}, "sites": [["Rh", "12b", 0.0079, 0, 0.25], ["Bi", "8a", 0.2463, 0.2463, 0.2463], ["S", "8a", 0.4743, 0.4743, 0.4743]], "relaxed_in": "r²SCAN", "before_relaxation": {"source": "a calculated one from the Alexandria database", "space_group": "I2_13", "cell": {"a": 8.291}, "sites": [["Rh", "12b", 0.0059, 0, 0.25], ["Bi", "8a", 0.2482, 0.2482, 0.2482], ["S", "8a", 0.4733, 0.4733, 0.4733]]}}, "notes_on_the_results": {"notes": ["Another structure of this formula, one from the Materials Project in space group C2/m, lies 14 meV per atom below the crystal. That structure has a formation energy of −0.424 eV per atom and 20.1 Å³ per atom, and is listed with 14 atoms in its primitive cell. On its own mesh of k-points, that structure's gap is zero in r²SCAN. The Materials Project or the COD lists a sample in that space group.", "No lower state came from starting with parallel or opposed spins. The first, coarse run had moments, which died in the relaxation."]}, "run_times": {"relaxation_and_ground_state": ["The learned potential PET-MAD, first guess at the structure, which DFT may not use (14 atoms): 14 s on 4 vCPUs (Intel Xeon).", "r²SCAN single point, 8 runs (14 atoms): from 16 s (5×5×5 k-mesh, light settings) to 54 s (5×5×5 k-mesh, spin-polarised, light settings) on 4 vCPUs (Intel Xeon), summing to 4.6 min.", "r²SCAN single point, 5 runs (spin-polarised, light settings): from 10 s (14 atoms, 5×5×5 k-mesh) to 50 s (28 atoms, 108 k-points) on 16 vCPUs, summing to 2.6 min.", "r²SCAN relaxation, 2 runs (14 atoms, 6×6×6 k-mesh, spin-polarised, 5 steps): 20 to 22 s each on 16 vCPUs (AMD EPYC).", "r²SCAN single point with band energies (14 atoms, 6×6×6 k-mesh, bands at 59 k-points): 8 s on 16 vCPUs (AMD EPYC).", "r²SCAN single point with density of states (14 atoms, 4×4×4 k-mesh, 8×8×8 k-mesh for the density of states): 27 s on 4 vCPUs (Intel Xeon).", "r²SCAN+SOC single point with density of states (14 atoms, 4×4×4 k-mesh, 8×8×8 k-mesh for the density of states): 24 s on 16 vCPUs (Intel Xeon).", "Together these used 82 vCPU-minutes."]}}